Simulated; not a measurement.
{"formula": "SrTiO3", "space_group": "P4mm", "property": "point defect", "of": {"defect": "La on Sr's site"}, "method": {"name": "HSE06 supercell at one k-point, with the atoms held where r²SCAN left them after a search in PBEsol, and corrected for its size", "program": "VASP 6.6.1, with our DFT code for the band gap and the permittivities, and pydefect 0.10.1 for the correction", "known_error": "Twenty donors' levels were 0.13 eV from measured ones on average, but the eight deeper than 0.1 eV were 0.3 off and the worst 1.2."}, "notes": ["Charges from +1 to −1 were calculated, in a supercell of 60 atoms whose images lie 9.6 Å apart. There, at one mean-value k-point, away from Γ, VASP relaxed ten defect structures with PBEsol, and then, with r²SCAN, the best at each charge that the defect held. A relaxation stops, often at its first step in the second functional, once it is predicted to gain under 4 meV more in the first or 8 meV in the second, and that gain is counted. One that runs out of steps may have up to 50 meV left. The size correction (after Kumagai and Oba) uses a static permittivity taken as 109 to over 200 by axis. In our DFT code's perturbation theory with r²SCAN a polar vibration is imaginary, at 51i cm⁻¹, so the crystal has no static permittivity of its own, and that vibration is taken as real and very soft.", "Only the nearest neighbours are listed, so longer bonds may be left out.", "A shallow level's depth isn't the hybrid's own, since the model takes its mass and permittivity from the study in r²SCAN. In such a compound of Ti, HSE06's gap may be too wide as well as too narrow, and the levels' depths err with it.", "The remaining notes are on the crystal's structure and ground state.", "The gap in r²SCAN is typically 20 to 30% too narrow, by our tests."], "caution": "Some of these results are doubtful; see the notes after them.", "structure": {"cell": {"a": 3.904, "c": 3.922}, "sites": [["Sr", "1a", 0, 0, 0], ["Ti", "1b", 0.5, 0.5, 0.4965], ["O", "1b", 0.5, 0.5, 0.0161], ["O", "2c", 0.5, 0, 0.516]], "relaxed_in": "r²SCAN", "starting_structure": "a calculated one from the Open Quantum Materials Database"}, "values": {"host_band_gap_eV": 3.36, "stable_charges": [1, 0], "transition_levels": [{"charges": "+1/0", "above_valence_band_eV": 3.36, "below_conduction_band_eV": 0.0, "kind": "shallow donor"}]}, "ground_state": {"method": "r²SCAN", "program": "our DFT code", "energy_above_hull_meV_per_atom": 0, "magnetic_order": "none"}, "notes_on_the_results": {"notes": ["By its imaginary polar vibration the perfect crystal would distort at 0 K, and these numbers are for the undistorted form.", "VASP then ran HSE06 on two of the defect's structures and on the perfect cell, with the atoms held. Those are the states that were stable in r²SCAN or might become so, with any other spin that lay lowest in PBEsol but that neither of the two could hold, and the hybrid hasn't tested any other charge. The valence-band top is the perfect cell's highest level, moved by r²SCAN's step from its k-point to the true top, and the gap of 3.4 eV is HSE06's by our DFT code.", "As the Fermi level rises through the gap, the defect's charge goes from +1 to 0. (+1/0) is shallow: no deeper state of its electron was found, and a hydrogen-like model with a calculated band mass of 0.63 free-electron masses binds it by under 0.01 eV. No negative state was found to be stable in the gap.", "Counting from the valence-band top, the study from r²SCAN's energies, in the same gap, has (+1/0) shallow, under 0.01 eV from the conduction-band bottom by a hydrogen-like model.", "At a charge of +1, it has 12 O at 2.65 to 2.76 Å, where Sr had 12 O at 2.72 to 2.81 Å.", "In HSE06 some of the charge is in a band at a charge of 0, so that state is left out.", "Where La has a partly filled d or f shell, its levels are less sure, since its structures and spins come from semilocal functionals, and a hybrid too can misplace such a shell. At a charge of −1 the extra electrons spread widely from each of the search's usual starting structures that settled in PBEsol, whose conduction band lies too low. So four distorted starting structures were relaxed again at a k-point where that band lies 0.09 eV higher. None gave a settled structure with those electrons localised in the gap. A DX centre isn't ruled out.", "These further numbers aren't settled. A state at a charge of 0 isn't counted, since some of the charge is in a band. If it is counted, then by HSE06's own states, at +1 and 0, (+1/0) lies 0.12 eV inside the conduction band. The energy of so spread an electron depends on the cell. At its one k-point, the perfect crystal's lowest empty level lies 0.32 eV above the conduction-band bottom, and the electron gains up to 0.18 eV by exchange with itself."]}, "run_times": {"this_property": ["Our DFT code, r²SCAN single point, 2 runs (5 atoms): 5 s (128 k-points) and 13 s (588 k-points) on 4 vCPUs.", "Our DFT code, HSE06 single point with band energies (5 atoms, 128 k-points, bands at 2 k-points): 11 s on 16 vCPUs (AMD EPYC).", "Our DFT code, r²SCAN single point with band energies (5 atoms, 384 k-points, bands at 4 k-points): 6 s on 4 vCPUs (AMD EPYC).", "Our DFT code, r²SCAN DFPT Γ-point phonons, permittivity and Born charges with their ground state (5 atoms, 250 k-points, further k-points of its own for the field's response): 21 s on 4 vCPUs (AMD EPYC).", "pydefect, finite-size charge corrections, 11 runs: 2 to 3 s each on 4 vCPUs (AMD EPYC), summing to 30 s.", "Its runs, timed or not, include those on the perfect crystal, and the semilocal search for the defect's structures."]}}